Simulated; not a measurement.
{"formula": "MgB2", "space_group": "P6/mmm", "property": "dilute substitutional solute", "of": {"solute": "O", "on_the_site_of": "B"}, "method": {"name": "r²SCAN supercell, relaxed in a fixed cell and corrected for its strain", "program": "dft", "known_error": "In pure non-magnetic metals, plain r²SCAN missed 22 measured heats of solution by 0.13 eV on average and up to 0.5, 32 changes of volume by 0.6 Å³ and up to 3.8, with transition metals' the worst, and 18 bindings with a vacancy by 0.07 eV and up to 0.2, and all three heats at saturation were 0.3 to 0.7 eV too high; no compound was checked."}, "notes": ["One atom of O took the place of one of B in a supercell of 72 atoms that repeats every 9.3 Å, and the atoms were relaxed in the fixed cell.", "Only the kinds of vacancy beside the solute were calculated, and the host's commonest may be another."], "values": {"replaces": "B", "heat_of_solution_from_its_element_eV": -1.94, "chemical_potential_of_the_replaced_atom_for_that_heat_from_its_element_eV": -0.27, "heat_of_solution_at_saturation_eV": 3.9, "change_of_volume_Å3_per_solute_atom": 1.5, "strongest_binding_with_a_neighbouring_vacancy_eV": 1.27, "that_vacancy_is_of": "B"}, "structure": {"cell": {"a": 3.068, "c": 3.514}, "sites": [["Mg", "1a", 0, 0, 0], ["B", "2d", "1/3", "2/3", 0.5]], "relaxed_in": "r²SCAN", "starting_structure": "a measured one from the Crystallography Open Database"}, "ground_state": {"method": "r²SCAN", "program": "dft", "energy_above_hull_meV_per_atom": 0, "magnetic_order": "none"}, "notes_on_the_results": {"notes": ["Its heat of solution on B is −1.94 eV, counted from O₂ molecules, so dissolving it gives off heat. That is for the growth of the host that favours the solute most, with a chemical potential, counted from the element at 0 K, of −0.27 eV for B, in equilibrium with elemental Mg. At saturation the heat on B is 3.90 eV, with chemical potentials, counted from the elements at 0 K, of −5.73 eV for O and −0.16 eV for B, in equilibrium with solid MgB₄ from the Materials Project and solid MgO from the Materials Project. The higher the heat at saturation, the less dissolves there. The other elements' sites weren't calculated, and may be cheaper.", "Relaxing moves the nearest atoms: 3 B by 0.04 to 0.38 Å outwards. The O ends 0.34 Å off the site, and as nearest neighbours has 3 B at 1.65 to 2.49 Å and 2 Mg at 2.34 Å. By the cell's stress and the host's bulk modulus, each atom of O would swell the crystal by 1.5 Å³, or 16% of a mean atom's volume. This state has no moments, and no run started with one on the solute.", "Its binding energy with a vacancy of B at 1.77 Å is 1.27 eV, so they attract. There the O, which is on B, moves 0.32 Å away from the empty site. That is counted from the solute and the vacancy in cells of their own, with every cell corrected for its strain.", "No site between the atoms was calculated. Each cell was relaxed again after the O, or a lone vacancy's neighbour, had been pushed 0.3 Å off its place, so that no symmetry could hold it. That lowered the cell's energy by 0.21 eV for the lone O on B, and the results above are for that form. A lower form may still have been missed. Zero-point motion and the entropy of vibrations are left out."]}, "run_times": {"this_property": ["Choice of a supercell: 3 s on 16 vCPUs (AMD EPYC).", "r²SCAN single point, 3 runs (3 atoms, 6,144 k-points): 9 to 12 s each on 4 vCPUs (AMD EPYC), summing to 31 s.", "r²SCAN single point, 4 runs (256 k-points): from 58 s to 3.8 min (both of those: 72 atoms) on 16 vCPUs (AMD EPYC), summing to 8.1 min.", "r²SCAN relaxation in a fixed cell, 10 runs (3×3×3 k-mesh): from 20 s (72 atoms, 4 steps) to 1.9 min (72 atoms, 7 steps) on 16 vCPUs, summing to 7.5 min.", "Together these used 4.2 vCPU-hours.", "Its runs, timed or not, include those on the perfect crystal, but not any shared ones behind its elements' energies and its competing phases."]}}